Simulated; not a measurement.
{"formula": "AgCuZnGeTe4", "space_group": "I-4", "property": "electric field gradients and quadrupole couplings", "method": {"name": "r²SCAN+rVV10", "program": "dft", "known_error": "In our tests on 74 crystals, 83 quadrupole couplings of various elements lay typically 10% from the measured ones, and within 25% four times in five, though small ones can be far off."}, "notes": ["The gradients are for atoms at rest. Vzz is the tensor's principal value of largest size. A coupling is the size of eQVzz/h, for the isotope's tabulated quadrupole moment Q (Stone, IAEA, INDC(NDS)-0833, 2021).", "Spin–orbit coupling is left out, which can move the gradients at and beside Te. In our tests it moved some heavy elements' by next to nothing, and Bi's in Bi₂Se₃ by over half.", "The remaining notes are on the crystal's structure and ground state.", "r²SCAN+rVV10 puts Cu's and Ag's filled d levels too high, so such a compound's gap is typically 0.6 to 1.1 eV too narrow, and can close."], "caution": "Some of these results are doubtful; see the notes after them.", "structure": {"cell": {"a": 6.098, "c": 12.204}, "sites": [["Ag", "2a", 0, 0, 0], ["Cu", "2b", 0, 0, 0.5], ["Zn", "2c", 0, 0.5, 0.25], ["Ge", "2d", 0, 0.5, 0.75], ["Te", "8g", 0.2345, 0.2393, 0.6236]], "relaxed_in": "r²SCAN+rVV10", "starting_structure": "a calculated one from the Open Quantum Materials Database"}, "values": {"sites": {"Ag": {"Vzz_1e21_V_per_m2": -0.99, "asymmetry": 0.0}, "Cu": {"Vzz_1e21_V_per_m2": -1.41, "asymmetry": 0.0, "Vzz_axis": "along c", "isotope": "63Cu", "quadrupole_coupling_size_MHz": 7.49, "highest_NQR_line_MHz": 3.74}, "Zn": {"Vzz_1e21_V_per_m2": 1.33, "asymmetry": 0.0, "isotope": "67Zn", "quadrupole_coupling_size_MHz": 3.93, "highest_NQR_line_MHz": 1.18}, "Ge": {"Vzz_1e21_V_per_m2": 0.77, "asymmetry": 0.0, "isotope": "73Ge", "quadrupole_coupling_size_MHz": 3.66, "highest_NQR_line_MHz": 0.61}, "Te": {"Vzz_1e21_V_per_m2": 45.3, "asymmetry": 0.45}}}, "ground_state": {"method": "r²SCAN+rVV10", "program": "dft", "energy_above_hull_meV_per_atom": 25, "magnetic_order": "none"}, "notes_on_the_results": {"notes": ["By Löwdin's projections, Cu's d orbitals hold 9.82 electrons, and dxy + dx²−y² − (dxz + dyz)/2 − dz² is −0.01, with z along the axis of Vzz. These counts move charge from anions to cations, so they compare only between sites with like neighbours, and to about 0.03 electron. A positive imbalance makes Vzz more positive, but uneven p orbitals, which aren't counted, often outweigh it.", "At Ag, Zn, Ge and Te, a coarser mesh of k-points may change the gradient by up to a quarter, or by 0.04 × 10²¹ V/m² where it is small."]}, "run_times": {"this_property": ["r²SCAN+rVV10 single point with electric field gradients, 2 runs (8 atoms): 23 s (864 k-points) and 36 s (2,000 k-points) on 16 vCPUs (AMD EPYC).", "r²SCAN+rVV10 single point (8 atoms, 432 k-points): 19 s on 16 vCPUs (AMD EPYC).", "Together these used 21 vCPU-minutes."]}}